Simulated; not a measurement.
{"formula": "K2CdPb", "space_group": "Cmcm", "property": "phonon spectrum", "method": {"name": "harmonic phonons by finite displacements in r²SCAN", "program": "The DFT code for the forces and phonopy 4.13 for the interpolation, with our own scripts for the force constants and sums", "known_error": "In our tests of r²SCAN on insulators without moments, the highest optical frequency at Γ, without any longitudinal shift, was typically 1.3% from the measured one (91 crystals) and the entropy at 298 K 1.2% (62), with nine in ten within about 6 and 4%, but one soft polar mode was 30% too low."}, "notes": ["The force constants are from frozen waves at 6 distinct wavevectors, on a superlattice that is at least 13 Å across.", "The sums over the modes are given whether or not the crystal survives to each temperature, and leave out anharmonicity and thermal expansion.", "An instability between the calculated wavevectors could be missed, as could a weak one to a uniform strain.", "The Debye temperature is that of a Debye spectrum with the same mean frequency, and can lie far from the usual one, which rests on the sound waves.", "The dispersion's lines are in the reciprocal axes of the conventional cell, and run from Γ up to the wave that doubles the primitive cell. A point with * is interpolated, which is least sure for the lowest branches, and can make a real mode imaginary. Without the LO–TO splitting, its longitudinal modes may be too low at ζ = 0, and any interpolated point is less sure.", "Wavevectors q are in the reciprocal axes of the conventional cell.", "The vibrations are calculated without spin–orbit coupling, which can shift them with such heavy atoms.", "The remaining notes are on the crystal's structure and ground state.", "A measured crystal that otherwise matches it is reported with a distortion to a lower symmetry, which the calculated one lacks.", "The crystal's relaxation began in space group Ama2 with 8 atoms in the primitive cell, and ended within 0.03 Å of the higher symmetry of space group Cmcm.", "The ground state's two gaps alone don't show whether spin–orbit coupling has inverted the bands.", "Without spin–orbit coupling, the gap in r²SCAN of a compound of Pb, Bi or Po can be far wider than the real one, as it is in PbTe and Bi₂Te₃."], "caution": "Some of these results are doubtful; see the notes after them.", "structure": {"cell": {"a": 11.027, "b": 8.646, "c": 6.504}, "sites": [["K", "8g", 0.1736, 0.354, 0.25], ["Cd", "4a", 0, 0, 0], ["Pb", "4c", 0, 0.7285, 0.25]], "relaxed_in": "r²SCAN", "starting_structure": "a measured one from the Crystallography Open Database"}, "values": {"has_imaginary_modes": false, "highest_frequency_cm-1": 165, "optical_frequencies_at_gamma_cm-1": [39, 46, 48, 48, 63, 65, 66, 67, 74, 76, 83, 85, 86, 87, 96, 96, 103, 115, 118, 130, 163], "frequencies_at_zone_boundary_cm-1": {"q = (1, 0, 0)": [25, 25, 27, 45, 45, 48, 52, 55, 57, 58, 65, 69, 81, 88, 88, 90, 94, 94, 94, 109, 110, 121, 131, 164], "q = (0, 0, 1/2)": [27, 27, 34, 34, 48, 48, 50, 50, 61, 61, 69, 69, 79, 79, 80, 80, 93, 93, 110, 110, 110, 110, 153, 153], "q = (1/2, 1/2, 0)": [28, 30, 36, 36, 45, 48, 50, 53, 64, 64, 66, 68, 79, 80, 80, 91, 92, 97, 103, 105, 109, 114, 131, 164], "q = (1/2, 1/2, 1/2)": [30, 30, 36, 36, 51, 51, 52, 52, 63, 63, 70, 70, 73, 73, 80, 80, 90, 90, 108, 108, 118, 118, 152, 152], "q = (1, 0, 1/2)": [37, 37, 37, 37, 51, 51, 52, 52, 61, 61, 68, 68, 78, 78, 79, 79, 96, 96, 100, 100, 114, 114, 149, 149]}, "dispersion_cm-1": {"(ζ, 0, 0)": {"ζ = 0": [0, 0, 0, 39, 46, 48, 48, 63, 65, 66, 67, 74, 76, 83, 85, 86, 87, 96, 96, 103, 115, 118, 130, 164], "ζ = 1/4*": [8, 9, 20, 39, 46, 48, 49, 62, 64, 65, 66, 75, 75, 84, 85, 86, 91, 93, 96, 105, 114, 118, 130, 164], "ζ = 1/2*": [16, 18, 34, 36, 46, 48, 51, 61, 61, 61, 66, 72, 77, 84, 88, 89, 90, 92, 96, 107, 113, 118, 131, 164], "ζ = 3/4*": [22, 24, 29, 42, 45, 48, 52, 57, 58, 59, 65, 69, 80, 87, 89, 89, 92, 92, 96, 109, 111, 120, 131, 164], "ζ = 1": [25, 25, 27, 45, 45, 48, 52, 55, 57, 58, 65, 69, 81, 88, 88, 90, 94, 94, 94, 109, 110, 121, 131, 164]}, "(0, ζ, 0)": {"ζ = 0": [0, 0, 0, 39, 46, 48, 48, 63, 65, 66, 67, 74, 76, 83, 85, 86, 87, 96, 96, 103, 115, 118, 130, 164], "ζ = 1/4*": [5, 16, 24, 40, 45, 48, 48, 59, 62, 65, 69, 73, 74, 82, 83, 91, 93, 94, 98, 104, 112, 117, 130, 164], "ζ = 1/2*": [15, 27, 34, 42, 44, 48, 48, 55, 63, 64, 65, 67, 79, 80, 85, 89, 94, 98, 102, 106, 108, 115, 131, 165], "ζ = 3/4*": [23, 28, 29, 43, 45, 48, 49, 56, 58, 61, 65, 73, 80, 80, 86, 91, 94, 95, 99, 108, 110, 118, 131, 164], "ζ = 1": [25, 25, 27, 45, 45, 48, 52, 55, 57, 58, 65, 69, 81, 88, 88, 90, 94, 94, 94, 109, 110, 121, 131, 164]}, "(0, 0, ζ)": {"ζ = 0": [0, 0, 0, 39, 46, 48, 48, 63, 65, 66, 67, 74, 76, 83, 85, 86, 87, 96, 96, 103, 115, 118, 130, 164], "ζ = 1/8*": [8, 10, 14, 38, 47, 48, 48, 59, 66, 68, 69, 74, 75, 79, 80, 87, 87, 99, 100, 103, 114, 117, 133, 163], "ζ = 1/4*": [15, 20, 27, 35, 48, 48, 48, 56, 64, 70, 71, 72, 73, 75, 77, 85, 89, 102, 105, 106, 111, 114, 140, 161], "ζ = 3/8*": [22, 28, 32, 34, 48, 48, 49, 53, 61, 65, 69, 71, 75, 76, 81, 82, 91, 98, 109, 109, 110, 111, 147, 158], "ζ = 1/2": [27, 27, 34, 34, 48, 48, 50, 50, 61, 61, 69, 69, 79, 79, 80, 80, 93, 93, 110, 110, 110, 110, 153, 153]}}, "density_of_states": {"bin_width_cm-1": 10, "percent_of_modes": [0, 1, 6, 8, 10, 9, 13, 12, 8, 9, 8, 8, 0, 2, 2, 2, 2]}, "mean_frequency_cm-1": 76, "mean_frequency_by_element_cm-1": {"K": 85, "Cd": 75, "Pb": 60}, "debye_temperature_of_the_mean_frequency_K": 146, "widest_gap_cm-1": 9, "branch_groups": [{"branches": 22, "range_cm-1": [0, 121], "kinetic_energy_percent": {"K": 54, "Pb": 25, "Cd": 21}}, {"branches": 2, "range_cm-1": [130, 165], "kinetic_energy_percent": {"Cd": 74, "Pb": 23}}], "zero_point_energy_meV_per_atom": 14.2, "vibrational_free_energy_meV_per_atom": {"50 K": 12, "100 K": 1, "200 K": -36, "298 K": -85, "600 K": -281, "1000 K": -600}, "vibrational_entropy_J_per_K_mol_atoms": {"50 K": 13.0, "100 K": 26.9, "200 K": 43.1, "298 K": 52.9, "600 K": 70.2, "1000 K": 82.9}, "isochoric_heat_capacity_J_per_K_mol_atoms": {"50 K": 16.9, "100 K": 22.3, "200 K": 24.2, "298 K": 24.6, "600 K": 24.9, "1000 K": 24.9}, "isochoric_specific_heat_at_298_K_J_per_g_K": 0.247, "mean_on_site_force_constant_N_per_m": {"K": 18, "Cd": 50, "Pb": 59}, "rms_displacement_along_one_axis_at_298_K_Å": {"K": 0.199, "Cd": 0.177, "Pb": 0.163}, "rms_displacement_along_one_axis_at_0_K_Å": {"K": 0.075, "Cd": 0.053, "Pb": 0.043}, "rms_displacement_by_axis_at_298_K_Å": {"K": {"a": 0.199, "b": 0.204, "c": 0.192}, "Cd": {"a": 0.201, "b": 0.16, "c": 0.166}, "Pb": {"a": 0.184, "b": 0.143, "c": 0.158}}}, "ground_state": {"method": "r²SCAN", "program": "dft", "energy_above_hull_meV_per_atom": 0, "magnetic_order": "none"}, "notes_on_the_results": {"notes": ["With so small a gap the electrons are smeared by 0.15 eV, as a metal's are, which can put some of them across it.", "The band gap in r²SCAN is too small for Born charges, so the LO–TO splitting is left out near Γ, and the top of each band of modes may be too low. So may the highest frequency, and any gap between the bands may be too wide or not be real.", "The zone's boundary is listed only where a wave doubles the cell. The softest mode there has 61% of its kinetic energy on Pb and 33% on Cd, and moves the atoms mostly along b."]}, "run_times": {"this_property": ["r²SCAN single point (8 atoms, 288 k-points): 43 s on 4 vCPUs (AMD EPYC).", "r²SCAN single point, 38 runs: from 22 s (8 atoms, 288 k-points) to 91 s (16 atoms, 144 k-points) on 16 vCPUs, summing to 27 min.", "phonopy, phonon spectrum and thermal properties from given force constants (8 atoms): 2 s on 4 vCPUs (AMD EPYC).", "phonopy, phonon density of states from given force constants (8 atoms): 1 s on 4 vCPUs (AMD EPYC).", "phonopy, phonon dispersion from given force constants (8 atoms): 2 s on 4 vCPUs (AMD EPYC).", "Together these used 7.4 vCPU-hours."]}}